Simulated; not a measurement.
{"formula": "YAu3", "space_group": "P6_3/mmc", "property": "Mössbauer parameters", "of": {"nucleus": "197Au"}, "method": {"name": "r²SCAN", "program": "dft", "known_error": "Those of linear gold(I) were 11 to 38% too small, and those of square-planar gold(III) up to 1.9 mm/s off, most of all where the measured one is near zero."}, "notes": ["Spin–orbit coupling is left out, which can move the gradients at and beside Au. In our tests it moved some heavy elements' by next to nothing, and Bi's in Bi₂Se₃ by over half.", "The line was fitted to shifts from −1.47 to +2.45 mm/s, so one outside that range may be further off."], "values": {"sites": {"Au": {"isomer_shift_mm_per_s": null, "quadrupole_splitting_mm_per_s": -0.99, "Vzz_1e21_V_per_m2": -8.88, "asymmetry": 0.53, "Vzz_axis": "along c"}}}, "structure": {"cell": {"a": 6.227, "c": 4.779}, "sites": [["Y", "2c", "1/3", "2/3", 0.25], ["Au", "6h", 0.8402, 0.6804, 0.25]], "relaxed_in": "r²SCAN", "starting_structure": "a calculated one from the Alexandria database"}, "ground_state": {"method": "r²SCAN", "program": "dft", "energy_above_hull_meV_per_atom": 36, "magnetic_order": "none"}, "notes_on_the_results": {"notes": ["The parameters are for atoms at rest. Velocities are for the γ ray of 77.3 keV. The splitting has the sign of eQVzz, for the ground level's tabulated quadrupole moment Q of +547 mb (Stone, IAEA, INDC(NDS)-0833, 2021).", "At Au the isomer shift comes out as +3.88 mm/s.", "By Löwdin's projections in the DFT code, Au's d orbitals hold 9.68 electrons, and dxy + dx²−y² − (dxz + dyz)/2 − dz² is +0.01, with z along the axis of Vzz. These counts move charge from anions to cations, so they compare only between sites with like neighbours, and to about 0.03 electron. A positive imbalance makes Vzz more positive, but uneven p orbitals, which aren't counted, often outweigh it.", "The isomer shift is against a source in Pt, from the density at the nucleus by a straight line that is fitted to the measured shifts of 12 sites. It misses those by nearly a fifth of their range, so the shift isn't given as a value.", "The remaining notes are on the crystal's structure and ground state.", "The crystal lies 36 meV per atom above another structure of this formula, one from the Materials Project in space group Pmmn."]}, "run_times": {"this_property": ["r²SCAN single point with electric field gradients (8 atoms, 2,873 k-points): 71 s on 4 vCPUs (Intel Xeon).", "r²SCAN single point with electric field gradients on a coarser k-mesh as a check (8 atoms, 1,300 k-points): 32 s on 4 vCPUs (Intel Xeon).", "r²SCAN single point (8 atoms, 640 k-points): 33 s on 4 vCPUs (Intel Xeon).", "Together these used 9.1 vCPU-minutes."]}}